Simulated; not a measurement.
{"formula": "BaPdZn", "space_group": "P6_3/mmc", "property": "optical response and colour of a metal", "method": {"name": "r²SCAN", "program": "dft", "known_error": "In our tests on 21 metals, its reflectance near 633 nm missed the measured one by 4 percentage points in the median, but by 19 to 28 in copper, TiN and AuAl₂, and in an earlier test by 38 in VN."}, "notes": ["The spectrum is that of independent particles, without local fields or spin–orbit coupling. The free electrons' damping isn't calculated, but taken as 0.1 eV. The transitions between bands are smeared by 0.1 eV, and their lifetimes, which would smooth peaks and dips, are left out.", "A reflectance is a flat surface's at normal incidence, and the colour is that of its mirror reflection in daylight. They and ε are means over polarisations. The film is free-standing and has that mean ε, and the sunlight is AM1.5G. The sphere is far smaller than the wavelength, and a value for a range is a mean over photon energy.", "The lowest plasmon is taken as the first energy at which ε₁ rises through zero with an ε₂ under 2, or under 5 if that zero is sharp. The strongest peak of energy loss can lie far higher."], "structure": {"cell": {"a": 4.467, "c": 9.248}, "sites": [["Ba", "2a", 0, 0, 0], ["Pd", "2c", "1/3", "2/3", 0.25], ["Zn", "2d", "1/3", "2/3", 0.75]], "relaxed_in": "r²SCAN", "starting_structure": "a calculated one from the Open Quantum Materials Database"}, "values": {"unscreened_plasma_energy_of_free_electrons_eV": 4.14, "least_unscreened_plasma_energy_over_polarisations_eV": 3.39, "polarisation_of_plasmon_and_onset": "across c", "lowest_plasmon_eV": 6.2, "interband_onset_eV": null, "reflectance_percent": {"450 nm": 45, "550 nm": 54, "633 nm": 55, "650 nm": 55}, "permittivity_at_633_nm": {"ε1": -5.6, "ε2": 14}, "interband_ε2": {"0.5 eV": 28, "0.75 eV": 29, "1 eV": 23, "1.25 eV": 19, "1.5 eV": 19, "2 eV": 13, "3 eV": 8.1, "5 eV": 2.2}, "plasmonic_quality_−ε1/ε2_at_633_nm": 0.39, "colour_CIELAB": {"L*": 78, "a*": -1, "b*": 8, "C*": 8}, "sunlight_absorbed_by_an_opaque_piece_percent": 44, "daylight_through_a_10_nm_film_percent": 39, "width_of_hyperbolic_range_eV": 0.0, "absorption_of_a_small_sphere_in_water_um2_per_um3": {"400 to 700 nm": 26, "700 to 1350 nm": 7.6}, "mean_interband_ε2_from_800_to_2500_nm": 23}, "ground_state": {"method": "r²SCAN", "program": "dft", "energy_above_hull_meV_per_atom": 0, "magnetic_order": "none"}, "notes_on_the_results": {"notes": ["The free electrons' plasma energy is 4.14 eV (4.5 across c and 3.4 along c). The plasmon is given for light polarised across c, where the crystal conducts best. With the transitions between bands, the lowest plasmon lies at 6.20 eV, where that polarisation's ε₁ rises through zero and ε₂, with the free electrons' part, is 1.2. By axis, the lowest plasmons are: 6.20 eV across c and 4.79 eV (a zero at 1.26 eV is too damped) along c.", "Up to 8 eV, the mean ε₂ of the transitions between bands has local peaks of 30 at 0.6 eV and 3.0 at 6.0 eV. For light polarised across c, the ε₂ of the transitions between bands is already over 1 at 0.3 eV, the lowest energy that is looked at, so no onset is given. A clear window, in which it stays under 1 just above the plasmon, is looked for only where the plasmon lies under 5 eV.", "At 633 nm, by axis, ε is −9.1 + 16i across c and 1.5 + 9.9i along c. Depending on the polarisation, it reflects 64% across c and 39% along c, a contrast of 24 points by the unrounded values.", "Between 0.5 and 5 eV, a small sphere of it in water absorbs with its most prominent peak at 4.76 eV, where its cross-section for each volume is 141 μm² per μm³ and ε is −2.9 + 2.7i for the polarisation that absorbs most. The sphere's plasmon needs ε₁ near −3.5 and a small ε₂.", "From 1.27 eV to 2.73 eV, ε₁ is negative for one polarisation and positive for another, and that is the widest of several such stretches. But to count as hyperbolic it has to be larger in size than ε₂ in both, and no such range is 0.05 eV wide. Within that stretch it comes nearest at 2.44 eV, where ε is −5.9 + 7.6i across c and 4.6 + 8.4i along c."]}, "run_times": {"this_property": ["r²SCAN single point with independent-particle optics (6 atoms, 500 k-points, 107 bands, k·p interpolation between the k-points): 61 s on 4 vCPUs (AMD EPYC)."]}}